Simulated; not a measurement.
{"formula": "Sr3CaFe4O12", "space_group": "P4/mmm", "property": "band gap", "method": {"name": "HSE06, without phonons or spin–orbit coupling", "program": "dft", "known_error": "In our tests HSE06 and r²SCAN disagreed on which magnets are half-metals, as on Co₂MnSi and Co₂FeSi, and we have no test of one spin's gap against measurement."}, "notes": ["HSE06 exaggerates a metal's splitting of the spins, and can make a half-metal of one that really has no such gap, or no moments.", "The calculation keeps the crystal's symmetry, so it could miss a gap that needs orbitals or charges to order, or atoms to pair.", "The remaining notes are on the crystal's structure and ground state.", "r²SCAN+U can choose the wrong magnetic order, or give one to a crystal that really has none."], "caution": "The crystal's structure or ground state is in some doubt; see the notes after the results.", "structure": {"cell": {"a": 5.417, "c": 7.673}, "sites": [["Sr", "1a", 0, 0, 0], ["Sr", "1b", 0, 0, 0.5], ["Sr", "1c", 0.5, 0.5, 0], ["Ca", "1d", 0.5, 0.5, 0.5], ["Fe", "4i", 0, 0.5, 0.2516], ["O", "2e", 0, 0.5, 0.5], ["O", "2f", 0, 0.5, 0], ["O", "8r", 0.252, 0.252, 0.2535]], "relaxed_in": "r²SCAN+U (U = 2.5 eV on Fe)", "starting_structure": "a calculated one from the Materials Project"}, "values": {"band_gap_eV": 0.0, "gap_of_one_spin_eV": 1.84, "sizes_of_the_largest_moments_within_atomic_spheres_μB": {"Fe": 3.51}}, "ground_state": {"method": "r²SCAN+U", "program": "dft", "energy_above_hull_meV_per_atom": 13, "band_gap_eV": 0.0, "magnetic_order": "ferromagnetic"}, "notes_on_the_results": {"notes": ["It is a half-metal in HSE06: the minority spin has a gap of 1.84 eV, with the Fermi level about 0.8 eV above the gap's lower edge.", "In r²SCAN+U it is a half-metal too.", "The remaining notes are on the crystal's structure and ground state.", "The crystal comes out as a metal with its U, which suits insulators: a U favours moments, and an order of charges or orbitals that would open a gap can be missed."]}, "run_times": {"this_property": ["HSE06 single point with band energies, 2 runs (20 atoms, 64 k-points, bands at 4 k-points, spin-polarised): 70 to 80 s each on 16 vCPUs (AMD EPYC).", "PBEsol+U single point, 6 runs (20 atoms, 18 k-points, spin-polarised): 10 to 14 s each on 4 vCPUs (AMD EPYC), summing to 73 s.", "PBEsol+U search for the lowest filling of the orbitals (20 atoms, 18 k-points, spin-polarised, light settings): 1.8 min on 4 vCPUs (AMD EPYC).", "Together these used 52 vCPU-minutes."]}}